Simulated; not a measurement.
{"what": "the B 1s and C 1s XPS lines at a defect", "defect": "a dangling bond on Si, backed by three C", "passivant": "B in place of the Si", "place": "0.8 Å into the 4H-SiC from interface 1, the Si face, (0001), of 4H-SiC under SiO₂", "stack": "SiO₂ on the polar faces of 4H-SiC", "series": ["XPS lines: one dangling bond's passivants (at H183, a dangling bond on Si, backed by three C) in a stack of SiO₂ on the polar faces of 4H-SiC, by the passivant"], "model": "The clean cell has 282 atoms and is 11.1 × 11.1 Å in the plane. It repeats 15 Å of 4H-SiC and 11 Å of amorphous SiO₂, with no vacuum. In the plane the 4H-SiC has r²SCAN's lattice constant (a = 3.078 Å). The film is one small, fully bonded network of about 2.2 g/cm³, which stands in for the glass. Interface 1 has 11 Si–O bonds to the film, with one C adatom on three Si. Interface 2 has eight C–Si and three C–O bonds to the film. The cell is one of 48 networks that were annealed by switching bonds under a model of springs, with eight H atoms on chosen sorts of site. The learned potential PET-MAD relaxed the lowest, and r²SCAN chose among eight for a low energy, a clean gap, a small field in the channel and a usual density. The cell was aged until 47 anneals and pushes with PET-MAD proposed nothing that r²SCAN put 0.01 eV lower. r²SCAN then relaxed its atoms and its period. A real interface has many local structures, and this is only one.", "method": "XPS binding energies by ΔSCF in VASP 6.6.1, with plane waves to 420 eV and PAW potentials, in the screened hybrid HSE06, the meta-GGA r²SCAN and the GGA PBEsol, each self-consistent. A binding energy is the total energy with one core electron taken from one atom, less the ground state's, with the atoms held. The valence electrons relax about the hole. The hole is spherical and has no spin, and the other core electrons are frozen, so there are no multiplets, spin–orbit splittings, satellites or widths. The structures were relaxed beforehand in our DFT code's HSE06. The runs have the one k-point (¼, ¼, ¼). The electron leaves the cell, and the hole's periodic images are removed by this study's own solution of Komsa and Pasquarello's model, with the layers' calculated optical permittivities. That leaves a lone hole at its nearest interface, with the thick layer on each side going on for ever, and with any layer of under 8.5 Å between them as it is. No layer has free carriers. The defect has the lowest form that a search found near its site, from starts that were built by rule or proposed by learned potentials. It's named as it was built, and its bonds show what it became. Only a few of the added and near atoms have a hole. Most near ones were picked for a bond to an added atom or for the largest change of their potential in our DFT code, so they aren't typical. Each charge has the spin that a search for lower electronic states found in our DFT code, and keeps it with the hole. Of the charges that stayed at the defect, those given are up to three that HSE06 has lowest as the Fermi level crosses the gap of 4H-SiC, with the one at its top, and the neutral one of a bare O vacancy. None under −4 was tried, and those over +4 only for some impurities and added protons. The defect's own images are removed by that model too, with static permittivities, and its cell is lined up with the clean stack at the far atoms. The PAW files are B_GW, C, H, O and Si_GW. VASP's warning from BRMIX comes once, as a charged cell's run starts from neutral atoms' densities, and is harmless there. Where mixing didn't settle, a run went on by direct minimisation, and any error from FEXCP is that first try's.", "known_errors": "Against measurements, this study's HSE06 values (r²SCAN's at metals) were off on average by 0.32 eV (28.4%) in 55 shifts of atoms at interfaces or defects (with the right sign in 50 of the 51 of 0.3 eV or more), 0.33 eV (12.1%) in 16 shifts between layers (with the right sign in 16 of the 16 of 0.3 eV or more) and 0.42 eV (42% of a typical shift of 1 eV) in 38 lines counted from another element's or from a metal's Fermi level. Our marks are 25% with nine right signs in ten for each of the first two groups, and 0.5 eV for the third. By those, the first misses. Without GeO₂'s values, whose miss led us to change Ge's PAW file, the first group was 0.29 eV (26.6%) off, and the first misses. 49 more measured values have no calculated one. A measured peak's assignment to a bonding is itself often inferred, and some were measured on another shell, as Ga's and Ge's 3d. As a test of the frozen core, HSE06's shifts between gas molecules were set against all-electron ΔSCF in PySCF: B 1s was, in one shift, 0.33 eV (7%) too large; C 1s was, on average over 6 shifts, 0.09 eV (2%) off, mostly too large. In r²SCAN, a cell of twice the area moved six shifts in three clean stacks by up to 0.04 eV (4% of a shift of 1 eV), and a 4 × 4 mesh of k-points by up to 0.01. A shift between two layers includes this model's interface dipole. Its error can only be judged from the band offsets, which have the functional's own error too. In our DFT code's HSE06 its barrier for holes from 4H-SiC into amorphous SiO₂, at its (0001) face, is 0.64 eV (23%) under the median of 4 laboratories' measurements, which span 1.1 eV. Over this study's defects the size checks average 0.02, 0.03 and 0.07 eV at charges 0, ±1 and ±2 (about 9, 3 and 6% of the initial-state changes), though far-reaching forms have none. At ±3 and ±4, where few have one, the correction for the defect's images averages 0.4 eV (25%). No higher charge has one, so those are the least sure. ", "conventions": "A shift is positive where the binding energy is higher, and counts from a layer's mean line in the clean stack: C 1s from that of the 4H-SiC. A mean line is that of the layer's regular inner atoms, with their mean initial state and the mean screening of up to three of them. A shift's initial-state part is that of the core's Kohn–Sham level in the ground state, and its final-state part is the rest, which comes from how the hole is screened. Each binding energy is calculated as a difference from the same line in a gas, and put on an absolute scale by the measured B 1s at 202.85 eV in BF₃ (as given in Beach, Lawrence Berkeley Laboratory report LBL-19459, 1985) and C 1s at 290.91 eV in CH₄ (as given in Huang, J. Chem. Theory Comput., 20, 7990, 2024). A shift uses no measured value. The valence edge of 4H-SiC is its bulk's, at the layer's middle in the clean stack, in each functional's own bands, and a crystal's includes spin–orbit coupling. Its distance from this cell's last filled level is our DFT code's, with r²SCAN's for PBEsol. A measurement from the Fermi level is higher by that level's height over the edge. An IAO charge is an atom's charge in our DFT code's intrinsic atomic orbitals, in HSE06, without the hole. Atoms keep their numbers in the clean stack. A depth counts from the plane that divides two layers, which an interface's own atoms can lie on either side of. Interface 1 is the Si face, (0001), of 4H-SiC under SiO₂. Interface 2 is the C face, (000-1), of 4H-SiC under SiO₂. Added atoms follow the last. A change is an atom's binding energy with the defect, less its own in the clean stack. Places in Å count from the defect's centre, with z across the layers.", "mean_lines_of_the_clean_stack": [{"line": "C 1s", "layer": "4H-SiC", "inner_atoms": 60, "of_which_a_hole_counts_in_the_mean": 1, "shift_eV": "the zero", "C 1s binding energy from the valence edge of 4H-SiC, eV": {"HSE06": 281.51, "r²SCAN": 281.81, "PBEsol": 282.26}, "standard_deviation_of_their_initial_state_shifts_in_PBEsol_eV": 0.1, "slope_of_the_layer's_initial_state_shifts_along_z_in_PBEsol_eV_per_nm": -0.16, "part of the line that is screening by the other layers, in the continuum model, eV": 0.04}], "the_same_atoms_in_the_clean_stack": [{"atom": "C153", "place": "1.4 Å into the 4H-SiC from interface 1", "bonds_angstrom": {"Si179": 1.85, "Si171": 1.886, "Si138": 1.899, "Si178": 1.925}, "iao_charge": -1.05, "C 1s shift, eV": {"HSE06": 0.09, "r²SCAN": 0.09, "PBEsol": 0.08}, "parts_of_PBEsol's_shift_eV": {"initial_state": 0.0, "final_state": 0.08}}, {"atom": "C156", "place": "1.4 Å into the 4H-SiC from interface 1", "bonds_angstrom": {"Si172": 1.87, "Si141": 1.873, "Si174": 1.881, "Si171": 1.883}, "iao_charge": -1.09, "C 1s shift, eV": {"HSE06": -0.05, "r²SCAN": -0.04, "PBEsol": -0.05}, "parts_of_PBEsol's_shift_eV": {"initial_state": -0.21, "final_state": 0.16}}], "with_the_defect": [{"charge": "0", "net_spin_moment_mu_B": 0, "Fermi levels at which our DFT code's HSE06 has it lowest of the charges that stayed at the defect, in eV over the valence edge of 4H-SiC where that layer comes nearest, in a gap of 3.13 eV": [0.0, 3.13], "place": "1.2 Å into the 4H-SiC from interface 1", "new_bonds_angstrom": {"C153–B283": 1.66, "C155–B283": 1.64, "C156–B283": 1.64}, "atoms_with_a_hole": [{"atom": "B283", "which": "added", "place": "1.2 Å into the 4H-SiC from interface 1", "bonds_angstrom": {"C156": 1.637, "C155": 1.641, "C153": 1.656}, "bond_angles_degrees": [118, 119, 120], "iao_charge": 0.24, "B 1s binding energy from the valence edge of 4H-SiC, eV": {"HSE06": 188.84, "r²SCAN": 189.16, "PBEsol": 189.68}}, {"atom": "C153", "which": "bonded to the added B", "place": "1.3 Å into the 4H-SiC from interface 1", "bonds_angstrom": {"B283": 1.656, "Si179": 1.875, "Si138": 1.955, "Si178": 1.978}, "iao_charge": -0.85, "C 1s shift, eV": {"HSE06": 0.42, "r²SCAN": 0.41, "PBEsol": 0.38}, "parts_of_PBEsol's_shift_eV": {"initial_state": 0.36, "final_state": 0.02}, "change_eV": {"HSE06": 0.33, "r²SCAN": 0.32, "PBEsol": 0.29}, "parts_of_PBEsol's_change_eV": {"initial_state": 0.36, "final_state": -0.07}}, {"atom": "C156", "which": "bonded to the added B", "place": "1.3 Å into the 4H-SiC from interface 1", "bonds_angstrom": {"B283": 1.637, "Si172": 1.903, "Si174": 1.907, "Si141": 1.91}, "iao_charge": -0.9, "C 1s shift, eV": {"HSE06": 0.19, "r²SCAN": 0.18, "PBEsol": 0.16}, "parts_of_PBEsol's_shift_eV": {"initial_state": 0.03, "final_state": 0.13}, "change_eV": {"HSE06": 0.24, "r²SCAN": 0.23, "PBEsol": 0.21}, "parts_of_PBEsol's_change_eV": {"initial_state": 0.25, "final_state": -0.04}}], "near_atoms_angstrom": {"B283": [0.0, 0.0, 0.0], "C156": [0.38, 1.58, -0.18], "C155": [1.21, -1.1, -0.14], "C153": [-1.58, -0.47, -0.14], "Si140": [1.28, -1.2, -2.06], "Si141": [0.43, 1.72, -2.08], "Si138": [-1.7, -0.48, -2.09], "Si168": [0.74, -2.82, 0.51], "Si174": [2.07, 2.13, 0.51], "Si179": [-2.9, 0.76, 0.36], "Si172": [-0.84, 2.93, 0.38], "Si173": [3.04, -0.72, 0.4], "C123": [-0.42, -1.72, -2.69], "C128": [1.73, 0.51, -2.69], "Si178": [-2.33, -2.24, 0.35], "C124": [-1.27, 1.24, -2.72], "O226": [0.47, -2.59, 2.13]}, "PBEsol's initial-state changes of the near atoms' lines, with no hole, eV": {"C156 1s": 0.25, "C155 1s": 0.14, "C153 1s": 0.36, "Si140 2p": 0.06, "Si141 2p": 0.12, "Si138 2p": 0.16, "Si168 2p": -0.07, "Si174 2p": -0.02, "Si179 2p": 0.02, "Si172 2p": 0.04, "Si173 2p": 0.02, "C123 1s": -0.01, "C128 1s": -0.01, "Si178 2p": 0.09, "C124 1s": 0.0, "O226 1s": -0.09}}], "agreement_of_the_functionals_on_the_changes": {"margin": 0.1, "all methods": {"on_each_atom's_sign": {"agree": 2, "disagree": 0}, "on_each_pair's_order": {"agree": 0, "disagree": 0, "too_close_to_tell": 1}}, "r²SCAN against HSE06": {"on_each_atom's_sign": {"agree": 2, "disagree": 0}, "on_each_pair's_order": {"agree": 0, "disagree": 0, "too_close_to_tell": 1}, "mean_difference": -0.01, "mean_absolute_difference_as_percent_of_the_mean_size": 3.5, "mean_absolute_difference_in_changes_between_atoms_as_percent_of_their_mean_size": null}, "PBEsol against HSE06": {"on_each_atom's_sign": {"agree": 2, "disagree": 0}, "on_each_pair's_order": {"agree": 0, "disagree": 0, "too_close_to_tell": 1}, "mean_difference": -0.035, "mean_absolute_difference_as_percent_of_the_mean_size": 12.3, "mean_absolute_difference_in_changes_between_atoms_as_percent_of_their_mean_size": null}}, "median minutes for one hole on 32 CPUs, with each functional starting from the last one's orbitals": {"PBEsol": 2.6, "r²SCAN": 3.3, "HSE06": 15.8}, "run_times": ["single points of the ground state in VASP, in PBEsol, then r²SCAN, then HSE06, 2 runs (281 to 282 atoms): 1,246 to 1,691 s each on 32 vCPUs (Intel Xeon).", "single points with a core hole in VASP, in PBEsol, then r²SCAN, then HSE06, 6 runs (281 to 282 atoms): 1,084 to 5,905 s each on 32 vCPUs (AMD EPYC, Intel Xeon).", "single points with a core hole in VASP, in PBEsol, then r²SCAN (281 atoms): 568 s on 32 vCPUs (AMD EPYC)."]}